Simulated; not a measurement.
{"formula": "Mn2SnCl6", "space_group": "P-31m", "property": "refractive index and optical absorption", "method": {"name": "r²SCAN+U+rVV10 by independent particles, moved to HSE06's gap, without excitons, local fields, phonons or spin–orbit coupling", "program": "dft", "known_error": "We have no test on magnets, and in our tests on 54 other crystals with direct gaps over 1.2 eV, it missed the refractive index measured below the gap by 3% on average."}, "notes": ["In a magnet one shift for all transitions is crude, and those within an ion's own shell, which colour many such crystals, are missing.", "Spin–orbit coupling, which is left out, narrows the band gap by an estimated 0.18 eV, and may move the onsets by as much.", "The onsets share the error of HSE06's gap. We have no test on such salts of divalent manganese, and in our tests on ten ionic halides without moments, to which it gave 4 to 6 eV, HSE06 was 1.1 to 2.6 eV narrower than the measured band gap.", "The remaining notes are on the crystal's structure and ground state.", "In our tests on five chlorides and bromides, the gap in r²SCAN with a U was up to 1.5 eV too narrow.", "With spin–orbit coupling a gap in r²SCAN+U+rVV10 is usually too narrow, so it needn't be nearer the real one than the gap without.", "r²SCAN+U+rVV10 can choose the wrong magnetic order, or give one to a crystal that really has none."], "structure": {"cell": {"a": 6.511, "c": 6.088}, "sites": [["Mn", "2c", "1/3", "2/3", 0], ["Sn", "1b", 0, 0, 0.5], ["Cl", "6k", 0.3598, 0, 0.2351]], "relaxed_in": "r²SCAN+U+rVV10 (U = 1.7 eV on Mn)", "starting_structure": "a calculated one from the Alexandria database"}, "values": {"refractive_index_at_long_wavelengths": 1.99, "electronic_permittivity": 3.97, "refractive_index_at_589_nm": 2.06, "refractive_index_at_589_nm_by_polarisation": {"across c": 2.06, "along c": 2.07}, "birefringence_at_long_wavelengths": 0.0, "birefringence_at_589_nm": 0.003, "abbe_number": 18, "onset_of_direct_absorption_at_1_per_μm_eV": 4.08, "onset_above_band_gap_eV": 0.01, "onset_of_direct_absorption_at_10_per_μm_eV": 4.2, "direct_absorption_at_589_nm_per_μm": 0, "efficiency_of_an_ideal_solar_cell_0.5_μm_thick_by_direct_absorption_percent": 0.0}, "ground_state": {"method": "r²SCAN+U+rVV10", "program": "dft", "energy_above_hull_meV_per_atom": 22, "magnetic_order": "antiferromagnetic"}, "notes_on_the_results": {"notes": ["Every transition is moved up by 0.59 eV, which makes the least direct gap 4.08 eV, as in HSE06. That is also its band gap, to within 0.02 eV.", "The transition across r²SCAN+U+rVV10's least direct gap is allowed: its Kane energy 2|p|²/m is 2.56 eV, as a mean over polarisations (3.8 across c and 0.00 along c). That is summed over the 2 transitions within about 0.03 eV of the lowest.", "Some polarisation reaches 1 per μm at 4.08 eV, and at 4.21 eV all of them do, a spread of 0.13 eV. By axis, it is first reached at 4.08 eV across c and 4.21 eV along c.", "Up to 11 eV, the mean ε₂, smoothed by 0.1 eV, has peaks of 3.7 at 4.4 eV, 4.2 at 5.0 eV, 4.7 at 7.0 eV and 3.3 at 9.4 eV."]}, "run_times": {"this_property": ["HSE06 single point with band energies (18 atoms, 18 k-points, bands at 6 k-points, spin-polarised): 69 s on 16 vCPUs (Intel Xeon).", "r²SCAN+U+rVV10 single point with independent-particle optics (18 atoms, 108 k-points, 188 bands, k·p interpolation between the k-points, spin-polarised): 35 s on 16 vCPUs (AMD EPYC).", "r²SCAN+U+rVV10 single point with independent-particle optics (18 atoms, 108 k-points, 1 k-point for the optics, 57 empty bands, spin-polarised): 28 s on 16 vCPUs (Intel Xeon).", "Together these used 35 vCPU-minutes."]}}